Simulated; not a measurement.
{"title": "Infrared bands before and after a step. Further dissociation, on bare Ge(100), with buckled dimers (p(2×2)): first MoO₂Cl₂ dissociates at its bond to Cl; and in this step the fragment gives Cl to the face", "sort": "further dissociation", "process": "Steps of this sort occur in chemical vapour and atomic layer deposition. These molecules and this surface are one of many combinations that were calculated for comparison, and need not be a working process.", "equation": "MoO₂Cl* → MoO₂* + Cl*", "notation": "A star marks what is bound to the surface.", "surface": "bare Ge(100), with buckled dimers (p(2×2)), carrying the product of MoO₂Cl₂ → MoO₂Cl* + Cl*. Its Mo atom is bonded to three Ge of the face's own", "molecules": ["MoO₂Cl₂, dichlorodioxomolybdenum"], "series": [{"series": "on several surfaces: first MoO₂Cl₂ dissociates at its bond to Cl; and in this step the fragment gives Cl to the face", "what_changes": "the surface", "here": "bare Ge(100), with buckled dimers (p(2×2))"}, {"series": "on bare Ge(100), with buckled dimers (p(2×2)): MoO₂Cl₂ loses one Cl after another, the first as it arrives from the gas", "what_changes": "the number of ligands already lost", "here": 1}], "method": {"structures": "The slab was cut from the bulk crystal, with 7 atomic layers and an H-capped back. The lowest 2 layers and their H are held. The cell has r²SCAN+rVV10's own lattice constants. The p(2×2) buckling stands in for the real face's closely related c(4×2). A learned potential (or in a few steps a rule) proposed the step's product, and r²SCAN+rVV10 in our DFT code relaxed it and the surface before the step. Lower forms may exist. The periodic cell is 11.31 by 11.31 Å at 90°, with about 10 Å of vacuum along z. For this record each method relaxed all but the 32 held atoms again, in that same cell, by our quasi-Newton optimiser on VASP's forces, to 0.015 eV/Å unless a doubt says otherwise.", "dft": "Plane-wave PAW DFT in VASP 6.6.1, with a cutoff of 520 eV, a 2×2 mesh of k-points shifted from Γ by 0.5 and 0.5 of a step, Gaussian smearing of 0.01 eV, a dipole correction, and no spin unless a note says so. The slab's Ge has no semicore shells, but for some or all of the atoms that move. A value is r²SCAN+rVV10's unless it names another method.", "vibrations": "Each method's force constants are from central differences of its forces, at ±0.03 Å, or ±0.015 Å for an H on C, N, O, F or another H. Only the atoms whose positions are listed move: the added and the reacting groups, some other groups whose bond to H the step stretches, shortens or turns, and some of the atoms that hold them. The others are held in place, and atoms that a translation of the slab relates share their constants.", "bands": "A band gathers nearby modes with one assignment, and gives their summed intensity and their mean wavenumber, weighted by the intensities of r²SCAN+rVV10's modes. Another method's modes, and those with every moving H replaced by D, are matched by overlap, and left out where that is poor. Modes under 300 cm⁻¹ aren't given, nor the slab's own, nor most that are dark because like groups move out of phase. A band's coupling is the kinetic energy that the held neighbours would have as free masses, as a share of its own. It's stated from 4%, where the band is less sure, and the band is left out from 8%, or from 30% for a ligand's own motion. Some that are given still lie among the slab's own phonons, and would mix with them.", "assignments": "Our code makes the assignments, by each bond's share of the potential energy and the bends' kinetic energies. Shares are rough for bends, and for bonds in a ring or a bridge, so a name with a share under half is unsure too. “On” lists a group's bonded neighbours, and a dash says nothing of a bond's order. A force constant is the Cartesian one between the bond's two atoms, along the bond, and not a valence one.", "intensities": "An intensity is the usual double-harmonic one, per mole of cells, for only the named directions of the field. The normal one is from the slope of the whole cell's dipole, so it includes the slab's screening, and is that for a field in the vacuum. That slope is found from the forces in fields of ±0.1 V/Å. The in-plane one sums both directions, from PBEsol's Born charges by perturbation theory, with no dipole correction. These are rough on so few k-points, and what their sum misses zero by is taken off the slab's own heavy atoms. "}, "known_errors": ["Against 31 measured bands of groups on semiconductors, r²SCAN+rVV10's wavenumbers (with anharmonicity for stretches of H, and otherwise harmonic) are a median 0.6% off, or 12 cm⁻¹, with 12 too high. 30 are within 6%, and the worst is 7% off. Of 23 differences of 20 cm⁻¹ or more between like bands, 23 have the right sign, and their median error is 30%. That passed our marks, which were a median of 2.5%, nine in ten within 6%, four signs in five, and differences to 50%.", "Intensities weren't checked on surfaces. In 21 measured bands of 8 small gases, r²SCAN+rVV10's are a median 18% off, and lie between 0.7 and 1.6 times the measured ones, which are themselves unsure by 10 to 20%.", "On 10 structures, letting one more shell of atoms move moved the bands above 1200 cm⁻¹ by a median of under 0.1% (at most 0.9%), and moved or split the lower ones by a median 0.7% (at most 7.4%). The former's intensities of over 10 km/mol changed by a median of under 1% (at most 87%).", "On 10 structures, a cutoff of 800 eV with finer grids (or on a metal a finer k-mesh and semicore shells) moved the bands above 1200 cm⁻¹ by a median 0.4% (at most 0.9%), and moved or split the lower ones by a median 0.2% (at most 2.1%). The former's intensities of over 10 km/mol changed by a median 3% (at most 25%).", "Wavenumbers are unscaled, and are for this one structure at rest, with its periodic images moving in phase. Overtones, Fermi resonances, line widths, temperature, other conformers and sites, and coupling to groups that are held are all left out."], "before_the_step": {"moving_atoms": "MoGe₄O₂Cl₂", "modes_given": "5 of 27", "bands": [{"assignment": "Mo–O stretch of O on Mo", "at": "O75", "modes": 1, "harmonic_per_cm": {"r²SCAN+rVV10": 983, "rev-vdW-DF2": 939, "PBEsol": 962}, "normal_intensity_km_per_mol": {"r²SCAN+rVV10": 0.7, "rev-vdW-DF2": 0.6, "PBEsol": 0.7}, "in_plane_intensity_km_per_mol": {"PBEsol": 370}, "bond_Å": {"r²SCAN+rVV10": 1.68, "rev-vdW-DF2": 1.697, "PBEsol": 1.686}, "force_constant_eV_per_Å2": 48.1}, {"assignment": "Mo–O stretch of O on Ge and Mo", "at": "O74", "modes": 1, "harmonic_per_cm": {"r²SCAN+rVV10": 696, "rev-vdW-DF2": 668, "PBEsol": 686}, "normal_intensity_km_per_mol": {"r²SCAN+rVV10": 0.0, "rev-vdW-DF2": 0.5, "PBEsol": 0.2}, "in_plane_intensity_km_per_mol": {"PBEsol": 390}, "bond_Å": {"r²SCAN+rVV10": 1.836, "rev-vdW-DF2": 1.844, "PBEsol": 1.834}, "force_constant_eV_per_Å2": 22.9}, {"assignment": "Ge–O stretch of O on Ge and Mo", "at": "O74", "modes": 1, "harmonic_per_cm": {"r²SCAN+rVV10": 490, "rev-vdW-DF2": 448, "PBEsol": 463}, "normal_intensity_km_per_mol": {"r²SCAN+rVV10": 6.0, "rev-vdW-DF2": 4.5, "PBEsol": 4.9}, "in_plane_intensity_km_per_mol": {"PBEsol": 310}, "bond_Å": {"r²SCAN+rVV10": 1.898, "rev-vdW-DF2": 1.927, "PBEsol": 1.908}, "force_constant_eV_per_Å2": 8.2}, {"assignment": "Mo–Cl stretch of Cl on Mo", "at": "Cl77", "modes": 1, "harmonic_per_cm": {"r²SCAN+rVV10": 408, "rev-vdW-DF2": 391, "PBEsol": 405}, "normal_intensity_km_per_mol": {"r²SCAN+rVV10": 44, "rev-vdW-DF2": 39, "PBEsol": 39}, "in_plane_intensity_km_per_mol": {"PBEsol": 74}, "bond_Å": {"r²SCAN+rVV10": 2.26, "rev-vdW-DF2": 2.273, "PBEsol": 2.254}, "force_constant_eV_per_Å2": 14.1}, {"assignment": "Ge–Cl stretch of Cl on Ge", "at": "Cl76", "modes": 1, "harmonic_per_cm": {"r²SCAN+rVV10": 377, "rev-vdW-DF2": 352, "PBEsol": 367}, "normal_intensity_km_per_mol": {"r²SCAN+rVV10": 3.7, "rev-vdW-DF2": 4.6, "PBEsol": 4.6}, "in_plane_intensity_km_per_mol": {"PBEsol": 16}, "bond_Å": {"r²SCAN+rVV10": 2.191, "rev-vdW-DF2": 2.219, "PBEsol": 2.196}, "force_constant_eV_per_Å2": 11.3}], "agreement": "rev-vdW-DF2's wavenumbers lie a mean 5.6% below r²SCAN+rVV10's, and it agrees on the order of 3 of 3 pairs of bands 20 to 200 cm⁻¹ apart. PBEsol's wavenumbers lie a mean 2.5% below r²SCAN+rVV10's, and it agrees on the order of 3 of 3 pairs of bands 20 to 200 cm⁻¹ apart.", "positions_Å": "Ge42 7.12 6.96 12.62; Ge49 6.31 4.96 13.90; Ge50 9.09 7.89 13.94; Ge53 10.86 6.09 13.88; Mo73 7.02 7.57 15.37; O74 6.02 6.03 15.44; O75 6.14 8.99 15.19; Cl76 11.30 5.67 15.99; Cl77 8.19 7.67 17.30"}, "after_the_step": {"moving_atoms": "MoGe₅O₂Cl₂", "modes_given": "6 of 30", "bands": [{"assignment": "Mo–O stretch of O on Mo", "at": "O75", "modes": 1, "harmonic_per_cm": {"r²SCAN+rVV10": 959, "rev-vdW-DF2": 916, "PBEsol": 945}, "normal_intensity_km_per_mol": {"r²SCAN+rVV10": 3.7, "rev-vdW-DF2": 3.4, "PBEsol": 4.1}, "in_plane_intensity_km_per_mol": {"PBEsol": 960}, "bond_Å": {"r²SCAN+rVV10": 1.69, "rev-vdW-DF2": 1.707, "PBEsol": 1.693}, "force_constant_eV_per_Å2": 44.5}, {"assignment": "Mo–O stretch of O on Ge and Mo", "at": "O74", "modes": 1, "harmonic_per_cm": {"r²SCAN+rVV10": 646, "rev-vdW-DF2": 637, "PBEsol": 650}, "normal_intensity_km_per_mol": {"r²SCAN+rVV10": 1.5, "rev-vdW-DF2": 3.4, "PBEsol": 2.8}, "in_plane_intensity_km_per_mol": {"PBEsol": 460}, "bond_Å": {"r²SCAN+rVV10": 1.88, "rev-vdW-DF2": 1.881, "PBEsol": 1.872}, "force_constant_eV_per_Å2": 18.7}, {"assignment": "Ge–O stretch of O on Ge and Mo", "at": "O74", "modes": 1, "harmonic_per_cm": {"r²SCAN+rVV10": 509, "rev-vdW-DF2": 450, "PBEsol": 469}, "normal_intensity_km_per_mol": {"r²SCAN+rVV10": 13, "rev-vdW-DF2": 8.5, "PBEsol": 9.9}, "in_plane_intensity_km_per_mol": {"PBEsol": 500}, "bond_Å": {"r²SCAN+rVV10": 1.871, "rev-vdW-DF2": 1.906, "PBEsol": 1.887}, "force_constant_eV_per_Å2": 10.2}, {"assignment": "Ge–Cl stretch of Cl on Ge", "at": "Cl76 Cl77", "modes": 2, "harmonic_per_cm": {"r²SCAN+rVV10": 392, "rev-vdW-DF2": 367, "PBEsol": 382}, "range_per_cm": [381, 395], "normal_intensity_km_per_mol": {"r²SCAN+rVV10": 23, "rev-vdW-DF2": 21, "PBEsol": 22}, "in_plane_intensity_km_per_mol": {"PBEsol": 57}, "bond_Å": {"r²SCAN+rVV10": 2.181, "rev-vdW-DF2": 2.206, "PBEsol": 2.183}, "force_constant_eV_per_Å2": 11.9}, {"assignment": "Mo–Ge stretch of Ge on three Ge and Mo", "at": "Ge50", "share_percent": 56, "mixed_with": "motion of the slab's own bonds (25%)", "modes": 1, "harmonic_per_cm": {"r²SCAN+rVV10": 320, "rev-vdW-DF2": 306, "PBEsol": 314}, "normal_intensity_km_per_mol": {"r²SCAN+rVV10": 0.0, "rev-vdW-DF2": 0.0, "PBEsol": 0.0}, "in_plane_intensity_km_per_mol": {"PBEsol": 2.4}, "bond_Å": {"r²SCAN+rVV10": 2.431, "rev-vdW-DF2": 2.447, "PBEsol": 2.431}, "force_constant_eV_per_Å2": 11.2}], "agreement": "rev-vdW-DF2's wavenumbers lie a mean 5.6% below r²SCAN+rVV10's, and it agrees on the order of 4 of 4 pairs of bands 20 to 200 cm⁻¹ apart. PBEsol's wavenumbers lie a mean 2.6% below r²SCAN+rVV10's, and it agrees on the order of 4 of 4 pairs of bands 20 to 200 cm⁻¹ apart.", "positions_Å": "Ge42 7.00 7.02 12.64; Ge49 6.13 5.11 13.92; Ge50 9.32 7.93 14.37; Ge52 7.94 3.37 14.02; Ge53 10.99 6.12 13.97; Mo73 7.00 7.74 15.09; O74 6.14 6.11 15.50; O75 6.34 9.29 15.10; Cl76 11.64 5.44 15.94; Cl77 8.48 2.85 16.06"}, "run_times": ["r²SCAN+rVV10 relaxation in VASP, after a rough warm-up in PBEsol, 2 runs (77 atoms): 1,323 to 1,621 s each on 32 vCPUs (AMD EPYC).", "r²SCAN+rVV10 force constants and dipole derivatives by finite differences in VASP, after a rough warm-up in PBEsol, 9 runs (77 atoms): 1,364 to 6,910 s each on 32 vCPUs (AMD EPYC).", "r²SCAN+rVV10 forces in two fields along the normal in VASP, after a rough warm-up in PBEsol, 2 runs (77 atoms): 715 to 980 s each on 32 vCPUs (AMD EPYC, Intel Xeon).", "rev-vdW-DF2 relaxation in VASP, after a rough warm-up in PBEsol, 2 runs (77 atoms): 1,512 to 1,905 s each on 16 vCPUs (AMD EPYC).", "rev-vdW-DF2 force constants and dipole derivatives by finite differences in VASP, after a rough warm-up in PBEsol, 7 runs (77 atoms): 2,161 to 14,362 s each on 16 vCPUs (AMD EPYC, Intel Xeon).", "rev-vdW-DF2 forces in two fields along the normal in VASP, after a rough warm-up in PBEsol, 2 runs (77 atoms): 1,220 to 1,352 s each on 16 vCPUs (AMD EPYC).", "PBEsol relaxation in VASP, after a rough warm-up in PBEsol, 2 runs (77 atoms): 587 to 591 s each on 16 vCPUs (AMD EPYC).", "PBEsol force constants and dipole derivatives by finite differences in VASP, after a rough warm-up in PBEsol, 7 runs (77 atoms): 1,147 to 6,378 s each on 16 vCPUs (AMD EPYC, Intel Xeon).", "PBEsol Born charges by perturbation theory in VASP, after a rough warm-up in PBEsol, 2 runs (77 atoms): 1,694 to 3,131 s each on 16 vCPUs (AMD EPYC).", "PBEsol forces in two fields along the normal in VASP, after a rough warm-up in PBEsol, 2 runs (77 atoms): 539 to 662 s each on 16 vCPUs (AMD EPYC)."]}